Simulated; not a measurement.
{"formula": "HfFeIn5", "space_group": "P4/mmm", "property": "magnetic ground state among collinear orders", "method": {"name": "r²SCAN", "program": "dft", "known_error": "On metals of V to Ni other than oxides and halides in our tests, it told rightly whether a magnet has a net moment or is an antiferromagnet in 82 of 96, made strong magnets' net moments 14% too large on average, and gave moments to 13 of 22 that have no magnetic order. Its competing phases and elements may have used any of our builds. Put on one zero, their energies agreed within 0.13 meV per atom in nine of ten, but about one magnetic run in fifty ended in another state."}, "notes": ["The moments are spins alone, and a site's is that within a sphere whose radius is about 0.4 of its atom's shortest bond.", "The values with spin–orbit coupling rest on a further run, with no atom moved and the spins started along c. All the others leave it out.", "r²SCAN puts the magnetic metals Cr, Fe and Co too low in energy beside many of their compounds, so one that has been made can seem unstable, most of all where that element is among its competing phases.", "Plain r²SCAN's moments in the antiferromagnetic metals that we tested were about right where the measured ones are large, but 1 to 2 μB too high where those are about 2 μB or less. Plain r²SCAN also gives moments, small or large, to many metals that have no magnetic order."], "caution": "Some of these results are doubtful; see the notes after them.", "structure": {"cell": {"a": 4.501, "c": 7.375}, "sites": [["Hf", "1a", 0, 0, 0], ["Fe", "1b", 0, 0, 0.5], ["In", "1c", 0.5, 0.5, 0], ["In", "4i", 0, 0.5, 0.2971]], "relaxed_in": "r²SCAN", "starting_structure": "a guess, made by putting other elements into a known structure and scaling its cell"}, "values": {"magnetic_order": "antiferromagnetic", "kind_of_order_is_decided_in_this_method": true, "net_moment_μB_per_formula_unit": 0.0, "site_moments_μB": {"Fe": [2.45, -2.45]}, "with_spin_orbit": {"sizes_of_spin_moments_μB": {"Fe": 2.47}}, "without_it_on_the_same_k_points": {"sizes_of_spin_moments_μB": {"Fe": 2.47}}, "list_of_orders": [{"order": "the ground state's order (spins opposed in all of the Fe–Fe pairs at 4.48 Å and all at 7.45 Å)", "energy_meV_per_magnetic_atom": -173}, {"order": "spins opposed in all of the Fe–Fe pairs at 4.48 Å and none at 7.45 Å", "energy_meV_per_magnetic_atom": -84}, {"order": "spins opposed in half of the Fe–Fe pairs at 4.48 Å and all at 7.45 Å", "energy_meV_per_magnetic_atom": -77}, {"order": "spins opposed in half of the Fe–Fe pairs at 4.48 Å and none at 7.45 Å", "energy_meV_per_magnetic_atom": -36}, {"order": "parallel spins", "energy_meV_per_magnetic_atom": 0}]}, "ground_state": {"method": "r²SCAN", "program": "dft", "energy_above_hull_meV_per_atom": 100}, "notes_on_the_results": {"notes": ["By their coarse meshes of k-points, the list's energies can be several meV off.", "Spins are opposed in all of the Fe–Fe pairs at 4.50 Å and in none at 6.37 Å. The spins form alternating (111) layers, 2.9 Å apart.", "This is the lowest state found from 11 collinear starts. The list's distances and energies, per Fe, are from rougher runs with fewer k-points, on the structure relaxed from parallel spins. With the two compared states relaxed and with the full k-points, this state lies 161 meV per Fe below parallel spins. The list leaves out further states, from +26 up."]}}